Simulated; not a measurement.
{"formula": "CsAlP2Se3S4", "space_group": "C2", "property": "orbital make-up of the electronic states", "method": {"name": "r²SCAN+rVV10, with Löwdin's projections of the states", "program": "our DFT code", "known_error": "In our tests on 61 crystals, our DFT code and VASP agreed within 0.05 eV on a centre and 1 point on a share nine times in ten, but another choice of orbitals often changes a share by 10 to 60% of itself, and typically moves a centre by 0.1 eV, or by 0.3 for an early metal's d and 0.7 for a metal's p."}, "notes": ["Our DFT code projects the states on free atoms' orbitals, made orthogonal by Löwdin's method, and our own script averages over energy, so counts and shares are approximate.", "A shell's centre is the mean energy of the middle 80% of its filled states, over all its element's atoms, and its marks are the means around their 10% and 90% points. Its count includes its share of the bonds, so a formally empty shell has one too.", "Energies are from the valence-band top, and states are counted down to −17 eV. A shell may have gaps between its marks, so its centre is a mean and needn't be a level. Weight in a distant band can pull a mark far out, and the centre too.", "The shares of the highest filled and the lowest empty state are means over any states that are degenerate with them. Those within 0.3 eV can differ, since a flatter band nearby can outweigh that state.", "The rest of the states lies in shells that aren't named, such as most elements' outer s, or in no orbital, as between the atoms. At the lowest empty state it is so large that the named shells are a poor description. Most metals' empty p shells aren't projected on, so their neighbours' counts and shares take in part of that weight.", "The empty d shell of Cs isn't projected on, so the other atoms' shares take in part of that weight.", "These states are calculated without spin–orbit coupling, which would split Cs 5p and Se 4p.", "The remaining notes are on the crystal's structure and ground state.", "The gap in r²SCAN+rVV10 is typically 20 to 30% too narrow, by our tests."], "structure": {"cell": {"a": 8.81, "b": 9.847, "c": 6.853, "beta": 94.33}, "sites": [["Cs", "2a", 0, 0, 0], ["Al", "2b", 0, 0.6127, 0.5], ["P", "4c", 0.2035, 0.2552, 0.5756], ["Se", "2b", 0, 0.1139, 0.5], ["Se", "4c", 0.1334, 0.4351, 0.729], ["S", "4c", 0.1658, 0.6346, 0.2381], ["S", "4c", 0.174, 0.7795, 0.6598]], "relaxed_in": "r²SCAN+rVV10", "starting_structure": "a calculated one from the Open Quantum Materials Database"}, "values": {"filled_shells": {"Cs 5p": {"electrons_per_atom": 6.0, "centre_eV": -7.45, "lower_mark_eV": -7.6, "upper_mark_eV": -7.1}, "Al 3p": {"electrons_per_atom": 1.7, "centre_eV": null, "lower_mark_eV": null, "upper_mark_eV": -1.9}, "P 3p": {"electrons_per_atom": 2.9, "centre_eV": null, "lower_mark_eV": null, "upper_mark_eV": -3.4}, "Se 4p": {"electrons_per_atom": 4.4, "centre_eV": -2.05, "lower_mark_eV": -6.1, "upper_mark_eV": -0.3}, "S 3p": {"electrons_per_atom": 4.6, "centre_eV": -2.42, "lower_mark_eV": -5.9, "upper_mark_eV": -0.5}}, "shares_within_0.3_eV_of_the_valence_band_top_percent": {"Se 4p": 63, "S 3p": 33, "P 3p": 1, "the rest": 3}, "shares_within_0.3_eV_of_the_conduction_band_bottom_percent": {"Se 4p": 36, "S 3p": 17, "P 3p": 12, "Al 3p": 1, "the rest": 33}, "shares_of_the_highest_filled_state_percent": {"Se 4p": 61, "S 3p": 36, "the rest": 2}, "shares_of_the_lowest_empty_state_percent": {"Se 4p": 27, "S 3p": 27, "P 3p": 2, "the rest": 44}}, "ground_state": {"method": "r²SCAN+rVV10", "program": "our DFT code", "energy_above_hull_meV_per_atom": 3, "magnetic_order": "none"}, "notes_on_the_results": {"notes": ["Part of Al 3p lies far down, among the s bands, which pull its lower mark down to −14.3 eV, and can pull its centre too, which comes out at −6.55 eV, so neither is given as a value.", "Part of P 3p lies far down, among the s bands, which pull its lower mark down to −13.0 eV, and can pull its centre too, which comes out at −6.95 eV, so neither is given as a value.", "The highest energy at which Cs 5p holds most of the states is −7.27 eV, and the next band begins 1.50 eV above that."]}, "run_times": {"this_property": ["Our DFT code, r²SCAN+rVV10 single point with density of states (11 atoms, 4×4×4 k-mesh, 648-point k-mesh for the density of states): 78 s on 16 vCPUs (Intel Xeon)."]}}